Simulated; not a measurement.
{"material": "amorphous Sc₀.₇Mg₀.₃O₁.₃₅ on SiGe₃", "family": "amorphous insulators on silicon, germanium and other cubic channels", "design": {"channel": "SiGe3", "host": "Sc", "guest": "Mg", "share": 0.3, "nitrogen": 0}, "what": "one periodic stack of amorphous Sc₀.₇Mg₀.₃O₁.₃₅ and SiGe₃(001), with two interfaces", "formula": "Mg17Sc40Ge64O93Si24", "method": "A stack is periodic, with two abrupt interfaces on SiGe₃(001), and has no native oxide, interlayer, hydrogen or fixed charge. The insulator has just enough extra anions to take the electrons of the faces' cut bonds. The channel is an unstrained, ordered cell of eight atoms, and not a random alloy. The insulator was melted and quenched between the faces by the learned potential PET-MAD, with every mass set to 25 u, under restraints that keep the channel whole, its back bonds free of anions, the anions apart and the film unpolarised. Then r²SCAN relaxed it for up to about eight steps at one k-point, with the channel's inner planes held, and lined up the two sides by the potentials at their atoms. The insulator's edges are medians over 6 cells of the glass alone, which PET-MAD quenched and r²SCAN relaxed. They are from PBE0 with 1/ε∞ of exact exchange, in one snapshot of PET-MAD's zero-point and 300 K vibrations. The channel's edges are HSE06's at r²SCAN's lattice, with the valence edge raised as spin–orbit coupling raises r²SCAN's. The code is our DFT code, but for the channel's lattice and spin–orbit shift and the glass's ε∞, which are VASP's.", "check_against_measurements": {"summary": "This method failed its check, against internal photoemission from one group on 12 channels and photoemission from seven groups on silicon. Between channels, a change in the insulator's conduction edge over the channel's valence edge was 0.68 eV off (root mean square), where 0.5 was allowed and predicting no change gives 0.70. A change of insulator was 0.69 eV off for electrons, against 0.64, and 0.87 for holes, against 0.92. Without silica, both were about twice as far off as predicting no change. Against internal photoemission, the conduction edges of insulators other than silica lay 0.5 eV too low on silicon, on average, and 0.5 eV too high on germanium. Barriers for holes were 0.7 eV too high on average, and Al₂O₃'s and HfO₂'s on silicon 0.9 to 2.3 eV too high. Nine of the alloy channels weren't compared, SiGe among them. The channel's gap, which the barrier for electrons subtracts, is unchecked, as are the density, the permittivity and the bonds.", "properties": {}}, "caveats": ["The potential feels no long-range field, and it sets where the ions near the interface end up, and so the interface's dipole. Melting eight pairs again in r²SCAN moved their mean barriers by up to 0.7 eV, and the standard errors leave that out.", "A stack has a gap if r²SCAN gives it over 0.3 eV at its one k-point. The others are averaged in, and the mean is unsound if they are the majority.", "By our own rule, a cell is partly crystallised if its cations' strongest Bragg peak is over half a perfect crystal's. Glassy ones have 0.15 to 0.4 of it, and some lie between.", "The hybrid's gaps of these glasses can miss those of real films by about 2 eV either way. Silica's is 9.9 eV against a measured 8.9 (Afanas'ev and Stesmans, 2000)."], "this_stack": {"electron_barrier_ev": 2.698, "hole_barrier_ev": 2.329, "r2scan_gap_at_one_k_point_ev": 0.499}, "mean_of_all_stacks": {"electron_barrier_ev": 2.431, "hole_barrier_ev": 2.596, "percent_with_a_gap": 90.0}, "partly_crystallised": false, "strongest_bragg_peak_of_the_cations": 0.337, "mean_atom_of_the_channel_faces": {"bonds_to_insulator_anions": 1.938, "bonds_to_insulator_cations": 0.125, "bonds_along_the_face": 0.0, "share_with_under_four_bonds": 0.062}, "largest_force_left_ev_angstrom": 0.119, "quench_ps": 14.4, "structure_from_learned_potential": {"lattice_angstrom": [[11.229, 0.0, 0.0], [0.0, 11.229, 0.0], [0.0, 0.0, 31.94]], "sites_fractional": [["Ge", 0.0119, 0.0073, 0.4305], ["Ge", 0.2273, 0.2211, 0.4523], ["Ge", 0.0036, 0.484, 0.4348], ["Ge", 0.2756, 0.7896, 0.4388], ["Ge", 0.4881, 0.0081, 0.4425], ["Ge", 0.7795, 0.2801, 0.445], ["Ge", 0.5111, 0.4941, 0.4427], ["Ge", 0.7123, 0.7221, 0.4421], ["Ge", 0.365, 0.1331, 0.3964], ["Ge", 0.3727, 0.6201, 0.4], ["Ge", 0.8684, 0.1311, 0.3954], ["Ge", 0.8698, 0.6227, 0.3972], ["Si", 0.1356, 0.3574, 0.3957], ["Si", 0.1361, 0.8807, 0.3889], ["Si", 0.6352, 0.3784, 0.3962], ["Si", 0.6203, 0.8799, 0.3986], ["Si", 0.256, 0.0056, 0.3495], ["Si", 0.2485, 0.4962, 0.3543], ["Si", 0.7465, 0.9972, 0.3538], ["Si", 0.7513, 0.5003, 0.3517], ["Ge", 0.0007, 0.2509, 0.3514], ["Ge", 0.0002, 0.7496, 0.3529], ["Ge", 0.5035, 0.2519, 0.3542], ["Ge", 0.4986, 0.7504, 0.3542], ["Ge", 0.1264, 0.1236, 0.3076], ["Ge", 0.3736, 0.3764, 0.3076], ["Ge", 0.1264, 0.6236, 0.3076], ["Ge", 0.3736, 0.8764, 0.3076], ["Ge", 0.6264, 0.1236, 0.3076], ["Ge", 0.8736, 0.3764, 0.3076], ["Ge", 0.6264, 0.6236, 0.3076], ["Ge", 0.8736, 0.8764, 0.3076], ["Ge", 0.0014, 0.9986, 0.2627], ["Ge", 0.2486, 0.2514, 0.2627], ["Ge", 0.0014, 0.4986, 0.2627], ["Ge", 0.2486, 0.7514, 0.2627], ["Ge", 0.5014, 0.9986, 0.2627], ["Ge", 0.7486, 0.2514, 0.2627], ["Ge", 0.5014, 0.4986, 0.2627], ["Ge", 0.7486, 0.7514, 0.2627], ["Ge", 0.3736, 0.1236, 0.2188], ["Ge", 0.3736, 0.6236, 0.2188], ["Ge", 0.8736, 0.1236, 0.2188], ["Ge", 0.8736, 0.6236, 0.2188], ["Si", 0.1264, 0.3764, 0.2187], ["Si", 0.1264, 0.8764, 0.2187], ["Si", 0.6264, 0.3764, 0.2187], ["Si", 0.6264, 0.8764, 0.2187], ["Si", 0.2486, 0.9986, 0.1758], ["Si", 0.2486, 0.4986, 0.1758], ["Si", 0.7486, 0.9986, 0.1758], ["Si", 0.7486, 0.4986, 0.1758], ["Ge", 0.0014, 0.2514, 0.1758], ["Ge", 0.0014, 0.7514, 0.1758], ["Ge", 0.5014, 0.2514, 0.1758], ["Ge", 0.5014, 0.7514, 0.1758], ["Ge", 0.1264, 0.1236, 0.1318], ["Ge", 0.3736, 0.3764, 0.1318], ["Ge", 0.1264, 0.6236, 0.1318], ["Ge", 0.3736, 0.8764, 0.1318], ["Ge", 0.6264, 0.1236, 0.1318], ["Ge", 0.8736, 0.3764, 0.1318], ["Ge", 0.6264, 0.6236, 0.1318], ["Ge", 0.8736, 0.8764, 0.1318], ["Ge", 0.003, 0.9991, 0.0851], ["Ge", 0.2479, 0.2547, 0.0837], ["Ge", 0.0013, 0.4995, 0.0868], ["Ge", 0.2559, 0.7476, 0.0881], ["Ge", 0.4973, 0.0051, 0.0883], ["Ge", 0.7572, 0.2464, 0.0866], ["Ge", 0.5023, 0.4996, 0.0851], ["Ge", 0.7497, 0.7509, 0.0852], ["Ge", 0.387, 0.1347, 0.0405], ["Ge", 0.3749, 0.6266, 0.0401], ["Ge", 0.8754, 0.1173, 0.0379], ["Ge", 0.8852, 0.6284, 0.0414], ["Si", 0.1208, 0.3817, 0.0398], ["Si", 0.1425, 0.8789, 0.046], ["Si", 0.6447, 0.3847, 0.0454], ["Si", 0.6162, 0.8797, 0.0459], ["Si", 0.2687, 0.9962, 0.0029], ["Si", 0.2362, 0.5158, 0.9985], ["Si", 0.7263, 0.9972, 0.0004], ["Si", 0.7696, 0.499, 0.9988], ["Ge", 0.9698, 0.2824, 0.9933], ["Ge", 0.0435, 0.7349, 0.0017], ["Ge", 0.5569, 0.2358, 0.0001], ["Ge", 0.4759, 0.7863, 0.9971], ["O", 0.7931, 0.46, 0.6356], ["O", 0.0148, 0.8702, 0.8331], ["O", 0.3809, 0.6887, 0.6472], ["O", 0.5202, 0.3426, 0.7338], ["Mg", 0.8635, 0.8637, 0.5243], ["Mg", 0.2155, 0.5705, 0.9125], ["Mg", 0.4517, 0.2415, 0.509], ["O", 0.1993, 0.0134, 0.8053], ["O", 0.0941, 0.8554, 0.6438], ["Sc", 0.3547, 0.4153, 0.7561], ["O", 0.7695, 0.2262, 0.8901], ["Sc", 0.3761, 0.678, 0.7752], ["O", 0.4151, 0.5625, 0.7178], ["Sc", 0.5051, 0.1876, 0.7742], ["O", 0.5574, 0.275, 0.5587], ["Sc", 0.5435, 0.9552, 0.7244], ["O", 0.7188, 0.0345, 0.7192], ["O", 0.745, 0.5547, 0.7952], ["O", 0.7513, 0.7696, 0.4915], ["Sc", 0.7671, 0.0591, 0.9129], ["O", 0.3453, 0.2629, 0.883], ["O", 0.0046, 0.8119, 0.9578], ["Sc", 0.8512, 0.5419, 0.6894], ["Sc", 0.8715, 0.3694, 0.5326], ["O", 0.2602, 0.3791, 0.7032], ["O", 0.3991, 0.1914, 0.6372], ["O", 0.1159, 0.2014, 0.8633], ["Sc", 0.1069, 0.6539, 0.5246], ["O", 0.2819, 0.9514, 0.7061], ["O", 0.8438, 0.0348, 0.5422], ["O", 0.6998, 0.2241, 0.6679], ["O", 0.1272, 0.0087, 0.558], ["O", 0.5314, 0.0921, 0.4862], ["O", 0.4101, 0.7687, 0.8289], ["O", 0.0309, 0.3635, 0.6455], ["Mg", 0.6625, 0.395, 0.5923], ["O", 0.3209, 0.2133, 0.553], ["O", 0.1965, 0.7809, 0.4855], ["O", 0.9737, 0.5922, 0.8078], ["Sc", 0.0856, 0.3229, 0.7049], ["O", 0.9331, 0.6442, 0.6473], ["Sc", 0.9855, 0.3407, 0.8791], ["Sc", 0.5242, 0.9112, 0.8377], ["Sc", 0.0296, 0.8317, 0.8972], ["O", 0.9196, 0.6944, 0.727], ["O", 0.6106, 0.6081, 0.4654], ["Sc", 0.6912, 0.1405, 0.5502], ["O", 0.1851, 0.6614, 0.6972], ["Sc", 0.9762, 0.1064, 0.5724], ["Sc", 0.6652, 0.8393, 0.6072], ["Sc", 0.9512, 0.8057, 0.675], ["Sc", 0.8329, 0.8965, 0.8397], ["O", 0.6805, 0.6193, 0.7122], ["O", 0.6747, 0.2272, 0.7855], ["O", 0.2269, 0.6912, 0.5682], ["Sc", 0.0796, 0.634, 0.7485], ["Sc", 0.2344, 0.8514, 0.8368], ["Mg", 0.8498, 0.9665, 0.7539], ["O", 0.2139, 0.0636, 0.9628], ["Sc", 0.2507, 0.8193, 0.6677], ["Sc", 0.5252, 0.6971, 0.6901], ["O", 0.1449, 0.6178, 0.9778], ["O", 0.1985, 0.7341, 0.7875], ["O", 0.9082, 0.1063, 0.6319], ["O", 0.3526, 0.2655, 0.7978], ["O", 0.5573, 0.3141, 0.9528], ["Sc", 0.8952, 0.4464, 0.7814], ["O", 0.5365, 0.7622, 0.9482], ["Sc", 0.4278, 0.3835, 0.9143], ["Sc", 0.7098, 0.3847, 0.9142], ["Mg", 0.1313, 0.6028, 0.8332], ["O", 0.0811, 0.551, 0.4744], ["O", 0.4804, 0.7878, 0.7407], ["O", 0.0036, 0.516, 0.5609], ["O", 0.2702, 0.4412, 0.6113], ["O", 0.7617, 0.844, 0.7875], ["Sc", 0.6189, 0.4879, 0.7534], ["O", 0.5756, 0.4342, 0.8825], ["O", 0.0077, 0.4701, 0.7306], ["O", 0.8077, 0.8748, 0.6495], ["O", 0.922, 0.3145, 0.8198], ["O", 0.1285, 0.0869, 0.4591], ["O", 0.8802, 0.0577, 0.8068], ["O", 0.518, 0.0103, 0.787], ["Sc", 0.8635, 0.2883, 0.6418], ["Sc", 0.1081, 0.3938, 0.591], ["Sc", 0.2712, 0.0783, 0.5903], ["O", 0.1692, 0.1196, 0.6379], ["Sc", 0.2946, 0.1227, 0.6858], ["O", 0.3488, 0.5107, 0.8757], ["O", 0.4703, 0.1217, 0.714], ["Sc", 0.4048, 0.322, 0.5943], ["O", 0.1659, 0.7162, 0.8799], ["Sc", 0.7003, 0.7358, 0.926], ["O", 0.391, 0.988, 0.8671], ["Sc", 0.2941, 0.5342, 0.6691], ["O", 0.6487, 0.6749, 0.8718], ["O", 0.6564, 0.0176, 0.5987], ["O", 0.7772, 0.4059, 0.7317], ["O", 0.2292, 0.4964, 0.7922], ["O", 0.1511, 0.1568, 0.7211], ["Mg", 0.7723, 0.6987, 0.7592], ["O", 0.0116, 0.2521, 0.9414], ["O", 0.1155, 0.4613, 0.8748], ["O", 0.8451, 0.3842, 0.9794], ["O", 0.9244, 0.2238, 0.7036], ["O", 0.4826, 0.5351, 0.7936], ["Sc", 0.8665, 0.5953, 0.5931], ["O", 0.751, 0.501, 0.5504], ["Mg", 0.2978, 0.1289, 0.8429], ["O", 0.7541, 0.2494, 0.4978], ["O", 0.8585, 0.7588, 0.8855], ["O", 0.3107, 0.9004, 0.6066], ["Mg", 0.0297, 0.0808, 0.6774], ["O", 0.3922, 0.8862, 0.4573], ["Sc", 0.815, 0.6087, 0.8519], ["O", 0.8493, 0.4675, 0.8861], ["O", 0.2998, 0.4629, 0.9573], ["O", 0.019, 0.2744, 0.555], ["Mg", 0.092, 0.1081, 0.92], ["O", 0.5256, 0.4039, 0.6333], ["O", 0.9588, 0.9209, 0.4713], ["Mg", 0.1529, 0.9913, 0.7469], ["O", 0.793, 0.2673, 0.5807], ["O", 0.5503, 0.7355, 0.5706], ["Sc", 0.7481, 0.0393, 0.6533], ["O", 0.6548, 0.1136, 0.9798], ["O", 0.715, 0.5675, 0.9587], ["Mg", 0.1337, 0.8439, 0.5857], ["O", 0.7861, 0.7447, 0.5735], ["O", 0.1631, 0.9611, 0.8892], ["O", 0.932, 0.0195, 0.894], ["Mg", 0.7906, 0.1992, 0.8285], ["O", 0.8968, 0.3861, 0.4622], ["O", 0.3618, 0.8996, 0.9787], ["Sc", 0.0424, 0.0501, 0.8363], ["Sc", 0.2561, 0.3775, 0.845], ["Mg", 0.6721, 0.6592, 0.5325], ["O", 0.7577, 0.9196, 0.9592], ["Sc", 0.7613, 0.2229, 0.7292], ["Mg", 0.507, 0.5777, 0.8538], ["O", 0.682, 0.9641, 0.8704], ["O", 0.4547, 0.3965, 0.4788], ["Sc", 0.3829, 0.7462, 0.5876], ["O", 0.5737, 0.8582, 0.6672], ["Sc", 0.5278, 0.2724, 0.6742], ["Mg", 0.3137, 0.9682, 0.9204], ["O", 0.0185, 0.7959, 0.5416], ["O", 0.995, 0.949, 0.7192], ["Mg", 0.1069, 0.9243, 0.5046]]}, "structure_after_r2scan": {"lattice_angstrom": [[11.229, 0.0, 0.0], [0.0, 11.229, 0.0], [0.0, 0.0, 31.94]], "sites_fractional": [["Ge", 0.0026, 0.9996, 0.4302], ["Ge", 0.207, 0.2145, 0.4601], ["Ge", 0.0022, 0.4757, 0.4351], ["Ge", 0.2663, 0.7868, 0.44], ["Ge", 0.481, 0.0028, 0.4441], ["Ge", 0.7725, 0.2781, 0.4431], ["Ge", 0.5036, 0.4884, 0.4411], ["Ge", 0.7044, 0.7163, 0.442], ["Ge", 0.3566, 0.1392, 0.3977], ["Ge", 0.365, 0.6182, 0.4008], ["Ge", 0.8653, 0.1292, 0.3953], ["Ge", 0.8701, 0.6207, 0.3972], ["Si", 0.1369, 0.35, 0.3949], ["Si", 0.1326, 0.8793, 0.3892], ["Si", 0.6306, 0.3771, 0.3951], ["Si", 0.6154, 0.8772, 0.3973], ["Si", 0.2548, 0.0052, 0.3508], ["Si", 0.2449, 0.4942, 0.3541], ["Si", 0.744, 0.996, 0.3536], ["Si", 0.7501, 0.4991, 0.3519], ["Ge", 0.9989, 0.2488, 0.3515], ["Ge", 0.9992, 0.7485, 0.3527], ["Ge", 0.5004, 0.2492, 0.3541], ["Ge", 0.4934, 0.7467, 0.3546], ["Ge", 0.1264, 0.1236, 0.3076], ["Ge", 0.3736, 0.3764, 0.3076], ["Ge", 0.1264, 0.6236, 0.3076], ["Ge", 0.3736, 0.8764, 0.3076], ["Ge", 0.6264, 0.1236, 0.3076], ["Ge", 0.8736, 0.3764, 0.3076], ["Ge", 0.6264, 0.6236, 0.3076], ["Ge", 0.8736, 0.8764, 0.3076], ["Ge", 0.0014, 0.9986, 0.2627], ["Ge", 0.2486, 0.2514, 0.2627], ["Ge", 0.0014, 0.4986, 0.2627], ["Ge", 0.2486, 0.7514, 0.2627], ["Ge", 0.5014, 0.9986, 0.2627], ["Ge", 0.7486, 0.2514, 0.2627], ["Ge", 0.5014, 0.4986, 0.2627], ["Ge", 0.7486, 0.7514, 0.2627], ["Ge", 0.3736, 0.1236, 0.2188], ["Ge", 0.3736, 0.6236, 0.2188], ["Ge", 0.8736, 0.1236, 0.2188], ["Ge", 0.8736, 0.6236, 0.2188], ["Si", 0.1264, 0.3764, 0.2187], ["Si", 0.1264, 0.8764, 0.2187], ["Si", 0.6264, 0.3764, 0.2187], ["Si", 0.6264, 0.8764, 0.2187], ["Si", 0.2486, 0.9986, 0.1758], ["Si", 0.2486, 0.4986, 0.1758], ["Si", 0.7486, 0.9986, 0.1758], ["Si", 0.7486, 0.4986, 0.1758], ["Ge", 0.0014, 0.2514, 0.1758], ["Ge", 0.0014, 0.7514, 0.1758], ["Ge", 0.5014, 0.2514, 0.1758], ["Ge", 0.5014, 0.7514, 0.1758], ["Ge", 0.1264, 0.1236, 0.1318], ["Ge", 0.3736, 0.3764, 0.1318], ["Ge", 0.1264, 0.6236, 0.1318], ["Ge", 0.3736, 0.8764, 0.1318], ["Ge", 0.6264, 0.1236, 0.1318], ["Ge", 0.8736, 0.3764, 0.1318], ["Ge", 0.6264, 0.6236, 0.1318], ["Ge", 0.8736, 0.8764, 0.1318], ["Ge", 0.0024, 0.9987, 0.0857], ["Ge", 0.2464, 0.2537, 0.0842], ["Ge", 0.0001, 0.4989, 0.0865], ["Ge", 0.2557, 0.7468, 0.088], ["Ge", 0.496, 0.0043, 0.0885], ["Ge", 0.7558, 0.2478, 0.0869], ["Ge", 0.5009, 0.5001, 0.0858], ["Ge", 0.7496, 0.7489, 0.0857], ["Ge", 0.3796, 0.1301, 0.0405], ["Ge", 0.3732, 0.6234, 0.0393], ["Ge", 0.8726, 0.1168, 0.0387], ["Ge", 0.8802, 0.6251, 0.0403], ["Si", 0.118, 0.378, 0.0392], ["Si", 0.1379, 0.8755, 0.046], ["Si", 0.6404, 0.3845, 0.0456], ["Si", 0.6145, 0.876, 0.0467], ["Si", 0.2644, 0.9889, 0.0025], ["Si", 0.2309, 0.514, 0.9983], ["Si", 0.7211, 0.9999, 0.0032], ["Si", 0.7651, 0.4933, 0.9976], ["Ge", 0.9656, 0.2756, 0.9929], ["Ge", 0.0382, 0.7333, 0.0017], ["Ge", 0.548, 0.235, 0.0029], ["Ge", 0.476, 0.7831, 0.997], ["O", 0.776, 0.4472, 0.633], ["O", 0.0026, 0.8555, 0.8318], ["O", 0.3595, 0.6791, 0.646], ["O", 0.5018, 0.3311, 0.7296], ["Mg", 0.846, 0.855, 0.5248], ["Mg", 0.2115, 0.5578, 0.9093], ["Mg", 0.4466, 0.237, 0.508], ["O", 0.1824, 0.0015, 0.8041], ["O", 0.0707, 0.8636, 0.6436], ["Sc", 0.3383, 0.4042, 0.7501], ["O", 0.7483, 0.2013, 0.8882], ["Sc", 0.3602, 0.6627, 0.7755], ["O", 0.3795, 0.557, 0.7161], ["Sc", 0.4908, 0.1772, 0.7712], ["O", 0.5459, 0.2642, 0.5578], ["Sc", 0.5283, 0.9407, 0.7231], ["O", 0.7032, 0.0222, 0.7175], ["O", 0.7365, 0.5307, 0.7952], ["O", 0.7337, 0.7655, 0.4916], ["Sc", 0.7567, 0.036, 0.9111], ["O", 0.3325, 0.2557, 0.8816], ["O", 0.9972, 0.8078, 0.9576], ["Sc", 0.8299, 0.5284, 0.6875], ["Sc", 0.8563, 0.3628, 0.5304], ["O", 0.2431, 0.3656, 0.6983], ["O", 0.3833, 0.1789, 0.6339], ["O", 0.1005, 0.1781, 0.8641], ["Sc", 0.0921, 0.646, 0.5249], ["O", 0.2648, 0.9397, 0.7044], ["O", 0.8276, 0.0267, 0.5386], ["O", 0.686, 0.2111, 0.6655], ["O", 0.1088, 0.0032, 0.5566], ["O", 0.526, 0.0829, 0.4884], ["O", 0.3882, 0.768, 0.8268], ["O", 0.0132, 0.3534, 0.6414], ["Mg", 0.6484, 0.3833, 0.5903], ["O", 0.309, 0.2046, 0.5495], ["O", 0.1871, 0.7751, 0.4866], ["O", 0.962, 0.5723, 0.8067], ["Sc", 0.0696, 0.3049, 0.6999], ["O", 0.9135, 0.6326, 0.6455], ["Sc", 0.9858, 0.3238, 0.877], ["Sc", 0.5069, 0.9028, 0.8368], ["Sc", 0.0191, 0.8144, 0.8963], ["O", 0.8969, 0.6753, 0.7259], ["O", 0.6025, 0.6024, 0.4636], ["Sc", 0.6751, 0.1281, 0.5474], ["O", 0.1536, 0.6569, 0.692], ["Sc", 0.9573, 0.1028, 0.5686], ["Sc", 0.6456, 0.8273, 0.6072], ["Sc", 0.9335, 0.7907, 0.6744], ["Sc", 0.8197, 0.8744, 0.8379], ["O", 0.6579, 0.5958, 0.7126], ["O", 0.6606, 0.2307, 0.7825], ["O", 0.2039, 0.6829, 0.5703], ["Sc", 0.0613, 0.6214, 0.7456], ["Sc", 0.2136, 0.8372, 0.8337], ["Mg", 0.8308, 0.9504, 0.7526], ["O", 0.2057, 0.051, 0.9621], ["Sc", 0.2298, 0.8117, 0.6655], ["Sc", 0.5035, 0.6803, 0.6904], ["O", 0.1391, 0.6164, 0.9792], ["O", 0.1799, 0.7184, 0.785], ["O", 0.8945, 0.0933, 0.6283], ["O", 0.3408, 0.2555, 0.7952], ["O", 0.547, 0.3071, 0.9544], ["Sc", 0.8883, 0.4273, 0.7789], ["O", 0.5325, 0.758, 0.9477], ["Sc", 0.4188, 0.3704, 0.9142], ["Sc", 0.702, 0.3598, 0.9137], ["Mg", 0.119, 0.5878, 0.8304], ["O", 0.0832, 0.5393, 0.4743], ["O", 0.4655, 0.7741, 0.7406], ["O", 0.9862, 0.509, 0.5585], ["O", 0.2534, 0.432, 0.6081], ["O", 0.7457, 0.8259, 0.7858], ["Sc", 0.6133, 0.458, 0.7546], ["O", 0.5691, 0.4065, 0.8809], ["O", 0.0005, 0.4539, 0.7286], ["O", 0.7904, 0.8618, 0.6492], ["O", 0.9134, 0.2968, 0.8186], ["O", 0.1138, 0.0803, 0.4616], ["O", 0.8577, 0.0414, 0.8066], ["O", 0.5107, 0.0019, 0.7855], ["Sc", 0.8483, 0.276, 0.6391], ["Sc", 0.092, 0.3856, 0.5874], ["Sc", 0.2561, 0.071, 0.5882], ["O", 0.1558, 0.1147, 0.6357], ["Sc", 0.2798, 0.1114, 0.6839], ["O", 0.3498, 0.5011, 0.8746], ["O", 0.4553, 0.108, 0.7116], ["Sc", 0.389, 0.3133, 0.5924], ["O", 0.1522, 0.6985, 0.8776], ["Sc", 0.6899, 0.7246, 0.9208], ["O", 0.3848, 0.9898, 0.8673], ["Sc", 0.266, 0.5279, 0.6659], ["O", 0.6433, 0.6467, 0.8701], ["O", 0.643, 0.0056, 0.5969], ["O", 0.7704, 0.3897, 0.7285], ["O", 0.2249, 0.4891, 0.7899], ["O", 0.1355, 0.1421, 0.7186], ["Mg", 0.7497, 0.6782, 0.7587], ["O", 0.0002, 0.2365, 0.941], ["O", 0.1148, 0.4448, 0.8714], ["O", 0.84, 0.376, 0.9799], ["O", 0.9104, 0.208, 0.6997], ["O", 0.4742, 0.5205, 0.7908], ["Sc", 0.8483, 0.5852, 0.5912], ["O", 0.7336, 0.4922, 0.5485], ["Mg", 0.2792, 0.1198, 0.8428], ["O", 0.741, 0.245, 0.4951], ["O", 0.8515, 0.7368, 0.8839], ["O", 0.2906, 0.8924, 0.6055], ["Mg", 0.0201, 0.051, 0.6714], ["O", 0.3807, 0.8864, 0.4582], ["Sc", 0.8119, 0.5826, 0.8514], ["O", 0.8438, 0.4423, 0.8868], ["O", 0.2912, 0.4597, 0.9566], ["O", 0.0062, 0.2682, 0.55], ["Mg", 0.0771, 0.0866, 0.9197], ["O", 0.5105, 0.391, 0.631], ["O", 0.9458, 0.9085, 0.4689], ["Mg", 0.1358, 0.981, 0.7453], ["O", 0.7825, 0.2549, 0.5777], ["O", 0.5303, 0.7263, 0.5692], ["Sc", 0.7365, 0.0278, 0.6508], ["O", 0.6416, 0.1119, 0.9844], ["O", 0.7105, 0.56, 0.9575], ["Mg", 0.1117, 0.8403, 0.5855], ["O", 0.7672, 0.7352, 0.5727], ["O", 0.1538, 0.9415, 0.8887], ["O", 0.9206, 0.9985, 0.8925], ["Mg", 0.7745, 0.1904, 0.8262], ["O", 0.8895, 0.3829, 0.461], ["O", 0.3584, 0.8927, 0.9793], ["Sc", 0.0238, 0.0361, 0.8345], ["Sc", 0.2621, 0.3745, 0.8411], ["Mg", 0.6537, 0.6515, 0.5318], ["O", 0.7564, 0.9243, 0.9622], ["Sc", 0.7502, 0.2067, 0.7259], ["Mg", 0.5102, 0.5473, 0.8507], ["O", 0.6695, 0.9222, 0.8738], ["O", 0.4469, 0.3909, 0.4774], ["Sc", 0.3632, 0.7376, 0.5868], ["O", 0.5558, 0.8397, 0.6664], ["Sc", 0.5129, 0.2573, 0.671], ["Mg", 0.3047, 0.9557, 0.9191], ["O", 0.0011, 0.7877, 0.5407], ["O", 0.9774, 0.9327, 0.7191], ["Mg", 0.0896, 0.9145, 0.5042]]}, "definitions": "The barrier for holes is the channel's valence edge less the insulator's, and that for electrons is the insulator's conduction edge less the channel's. By our own rule, the glass's valence edge passes over one filled level for every 20 anions, which in oxides usually puts it 0.2 to 0.7 eV under the highest, and with nitrogen can put it further. Its conduction edge passes over up to as many empty levels that are spread over fewer than ten atoms.", "run_times": ["r²SCAN and HSE06 on the channel's crystal in our DFT code (8 atoms): 227 s on 16 vCPUs (AMD EPYC).", "melt, quench and vibrations of the glass with PET-MAD, 6 runs (113 atoms): 2,331 to 2,720 s each on 4 vCPUs (AMD EPYC).", "r²SCAN relaxation of the glass in our DFT code, 6 runs (113 atoms): 90 to 636 s each on 16 vCPUs (AMD EPYC).", "levels of the glass in our DFT code, once with HSE06 and twice with dielectric-dependent PBE0, 6 runs (113 atoms): 336 to 521 s each on 16 vCPUs (AMD EPYC).", "melt and quench of the insulator on the channel with PET-MAD, 10 runs (238 atoms): 655 to 1,676 s each on 16 vCPUs (AMD EPYC, Intel Xeon).", "r²SCAN relaxation of the stack in our DFT code, 10 runs (238 atoms): 207 to 907 s each on 16 vCPUs (AMD EPYC, Intel Xeon)."]}